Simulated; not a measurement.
{"formula": "Nd3Au3Bi4", "space_group": "I-43d", "property": "surface energy and band edges", "of": {"face": "(1 0 0)", "termination": "half a plane of Nd2Au2, with 2 Bi at 0.91 Å beneath it as cut"}, "method": {"name": "r²SCAN+rVV10 on a slab, with HSE06 for the band edges that are marked so", "program": "our DFT code", "known_error": "In our tests on ten faces, ionisation energies were on average 0.4 eV off in HSE06 and 0.8 in r²SCAN, and up to 1.1 and 1.7 too low (MgO), and seven faces' affinities 0.3 and 0.4 eV off on average, and up to 0.9 and 1.2; the surface energy is untested."}, "notes": ["The band edges given are the crystal's own.", "The surface stress is rough: in our test on one face of a metal, it went from 0.8 to 1.9 N/m with the mesh and the thickness.", "The cut leaves half of one plane on each side, and a face that ends in a whole plane can have very different values.", "The cut breaks 15.3 Nd–Bi (3.48 to 3.59 Å), 7.7 Au–Bi (2.88 Å) and 7.7 Nd–Au (3.13 Å) bonds per nm², for the two new faces together.", "The band edges leave out the 4f levels of Nd, which may really lie in the gap and set the ionisation energy or the affinity.", "The slab is bare and stoichiometric. A learned potential (PET-OMat) chose its cut and starting positions, from which r²SCAN+rVV10 relaxed it, with its middle held. A reconstruction may have been missed.", "The remaining notes are on the crystal's structure and ground state.", "Nd is calculated as trivalent, with its 4f electrons held in the core, so their moment and levels are left out. Its PAW file is pslibrary's, regenerated with an added f projector that was set by agreement with VASP.", "Without spin–orbit coupling, the gap in r²SCAN+rVV10 of a compound of Pb, Bi or Po can be far wider than the real one, as it is in PbTe and Bi₂Te₃."], "caution": "Some of these results are doubtful; see the notes after them.", "values": {"surface_energy_J_per_m2": 1.14, "ionisation_energy_eV": 4.24, "electron_affinity_eV": 3.65, "ionisation_energy_hse06_eV": 4.23, "electron_affinity_hse06_eV": 3.47, "work_function_eV": 4.09, "gap_at_face_eV": 0.0, "tensile_surface_stress_averaged_over_directions_N_per_m": 1.1, "outer_atoms_move_out_from_slab_middle_A": {"Nd": -0.46, "Au": -0.62}}, "structure": {"cell": {"a": 10.212}, "sites": [["Nd", "12a", 0.375, 0, 0.25], ["Au", "12b", 0.875, 0, 0.25], ["Bi", "16c", 0.0887, 0.0887, 0.0887]], "relaxed_in": "r²SCAN+rVV10", "starting_structure": "a calculated one from the Materials Project", "slab": {"atoms": 60, "thickness_A": 15.3, "surface_cell": {"a": 10.21, "b": 10.21, "gamma": 90.0}}}, "ground_state": {"method": "r²SCAN+rVV10", "program": "our DFT code", "energy_above_hull_meV_per_atom": 0, "magnetic_order_without_4f_moments": "none"}, "notes_on_the_results": {"notes": ["The face has states of its own at the Fermi level. Moments or a larger reconstruction could open a gap and lower the energy.", "HSE06 was run on a mesh that is coarse for a slab with no gap, so its band edges are less sure.", "The surface stress isn't converged with thickness: a thinner slab gives 0.7 N/m.", "Spin–orbit coupling is left out, which can narrow the gap, and move a band edge by up to about 1 eV if that has Au or Bi character.", "Another cut of this face gives 1.17 J/m², as the mean of its two sides.", "The remaining notes are on the crystal's structure and ground state.", "A further run in VASP shows that spin–orbit coupling may open, close or invert a gap in the ground state."]}, "run_times": {"this_property": ["The learned potential PET-OMat, first guess at the structure, which DFT may not use (20 atoms): 7 s on 4 vCPUs (AMD EPYC).", "The learned potential PET-OMat, screening and relaxations of candidate slabs, 3 runs (at most 128 atoms): from 55 s (1 face) to 4.2 min (8 faces) on 16 vCPUs, summing to 6.1 min.", "Our DFT code, r²SCAN+rVV10 single point, 30 runs: from 16 s (40 atoms, 4 k-points, cell with vacuum) to 14 min (100 atoms, 28 k-points, cell with vacuum) on 16 vCPUs, summing to 2.1 h.", "Our DFT code, r²SCAN+rVV10 single point, 2 runs (20 atoms): 1.9 min (63 k-points) and 2.4 min (80 k-points) on 4 vCPUs (Intel Xeon).", "Our DFT code, r²SCAN+rVV10 relaxation in a fixed cell, 18 runs (cell with vacuum): from 62 s (40 atoms, 9 k-points, 7 steps) to 16 min (60 atoms, 25 k-points, 6 steps) on 16 vCPUs, summing to 88 min.", "Our DFT code, HSE06 single point with band energies (20 atoms, 3×3×3 k-mesh, bands at 3 k-points): 2.8 min on 16 vCPUs (AMD EPYC).", "Our DFT code, r²SCAN+rVV10 single point with band energies, 2 runs (20 atoms, bands at 1 k-point): 26 s (3×3×3 k-mesh) and 34 s (32 k-points) on 4 vCPUs (Intel Xeon).", "Our DFT code, r²SCAN+rVV10 single point with band energies (60 atoms, 49 k-points, bands at 20 k-points, cell with vacuum): 7.1 min on 16 vCPUs (Intel Xeon).", "Our DFT code, HSE06 single point, 5 runs (cell with vacuum): from 38 min (40 atoms, 9 k-points) to 87 min (60 atoms, 6 k-points) on 32 vCPUs (Intel Xeon), summing to 5.0 h.", "Our DFT code, HSE06 single point (40 atoms, 4 k-points, cell with vacuum): 1.7 h on 16 vCPUs (Intel Xeon).", "Together these used 251 vCPU-hours.", "These runs were for 6 cuts of its faces together."]}}